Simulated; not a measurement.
{"formula": "K3AsS3", "space_group": "P2_13", "property": "lattice thermal conductivity", "of": {"temperature_K": 300}, "method": {"name": "the phonons' Boltzmann equation with three-phonon, four-phonon and isotope scattering, and wave-like tunnelling between branches, on forces from r²SCAN+rVV10", "program": "The DFT code, phono3py 4.13 and FourPhonon 1.3, with our own scripts for the force constants", "known_error": "In our test of r²SCAN near 300 K on 7 crystals with such strongly damped phonons, it was typically a factor of 1.4 from the measured value, and mostly too low."}, "notes": ["The crystal is taken as perfectly ordered, and any mixing of its elements on one kind of site, as in a solid solution, would usually lower the conductivity, and greatly if their masses differ widely.", "The conductivity is a mean over directions, for the perfect lattice as it is at 0 K, whether or not that survives to this temperature.", "The force constants were fitted to the forces in 50 randomly displaced supercells, with Born charges found by perturbation theory with r²SCAN.", "The strongest bonds set the cubic forces' share, which says little of a loosely held atom.", "The carriers' medians are weighted by the heat that each mode carries, and that of the free path needn't be the product of the other two. These medians follow whichever modes still carry the heat, so more scattering can raise them.", "Branches are counted from the lowest at each wavevector.", "The phonons' mesh has 125 wavevectors, and a listed mode's share of the heat is that of all its equivalent wavevectors together. The modes nearest Γ also stand for the longer waves that the mesh misses, so their shares, and those of the lowest frequencies, depend on the mesh. The four-phonon rates are sampled at random, so the lifetime and share of a mode that is scattered mostly that way can be far off.", "Tunnelling between branches is in the conductivity, and is left out of the shares of the heat and of the medians.", "An element's sites are numbered in the order in which the structure lists them.", "Wavevectors q are in the reciprocal axes of the conventional cell.", "The remaining notes are on the crystal's structure and ground state.", "The gap in r²SCAN+rVV10 is typically 20 to 30% too narrow, by our tests."], "caution": "Some of these results are doubtful; see the notes after them.", "structure": {"cell": {"a": 9.294}, "sites": [["K", "4a", 0.0742, 0.0742, 0.0742], ["K", "4a", 0.3116, 0.3116, 0.3116], ["K", "4a", 0.8148, 0.8148, 0.8148], ["As", "4a", 0.5248, 0.5248, 0.5248], ["S", "12b", 0.0064, 0.2073, 0.4029]], "relaxed_in": "r²SCAN+rVV10", "starting_structure": "a calculated one from the Materials Project"}, "values": {"conductivity_W_per_m_K": 0.43, "isotopically_pure_conductivity_W_per_m_K": 0.44, "conductivity_in_100_nm_grains_W_per_m_K": 0.4, "frequency_below_which_heat_is_carried_in_100_nm_grains_cm-1": {"50%": 31, "90%": 127}, "percent_of_heat_by_the_lowest_three_branches_in_100_nm_grains": 75, "lattice_thermal_diffusivity_mm2_per_s": 0.32, "isochoric_heat_capacity_MJ_per_m3_K": 1.36, "heat_carriers": {"median_free_path_nm": 9.4, "median_speed_km_per_s": 1.9, "median_lifetime_ps": 3.7, "percent_of_heat_capacity_that_carries_half_the_heat": 0.55}, "frequency_below_which_heat_is_carried_cm-1": {"50%": 28, "90%": 117}, "percent_of_heat_by_frequency_cm-1": {"0 to 20": 23, "20 to 40": 51, "40 to 60": 10, "60 to 80": 2, "80 to 100": 2, "100 to 120": 2, "120 to 140": 4, "140 to 160": 1, "over 160": 5}, "percent_of_heat_by_branch": {"1": 31, "2": 27, "3": 21, "4": 3, "5": 1, "6": 0, "7 to 84": 17}, "modes_that_carry_the_most_heat": [{"branch": 2, "at": "q = (1/5, 0, 0)", "equivalent_wavevectors": 6, "frequency_cm-1": 15, "speed_km_per_s": 2.0, "lifetime_ps": 18, "percent_of_heat": 12.6}, {"branch": 1, "at": "q = (1/5, 0, 0)", "equivalent_wavevectors": 6, "frequency_cm-1": 14, "speed_km_per_s": 2.0, "lifetime_ps": 14, "percent_of_heat": 10.0}, {"branch": 3, "at": "q = (1/5, 1/5, 0)", "equivalent_wavevectors": 12, "frequency_cm-1": 35, "speed_km_per_s": 2.9, "lifetime_ps": 3.8, "percent_of_heat": 9.4}, {"branch": 1, "at": "q = (1/5, 1/5, 0)", "equivalent_wavevectors": 12, "frequency_cm-1": 20, "speed_km_per_s": 1.9, "lifetime_ps": 8.6, "percent_of_heat": 9.2}, {"branch": 3, "at": "q = (1/5, 0, 0)", "equivalent_wavevectors": 6, "frequency_cm-1": 26, "speed_km_per_s": 3.3, "lifetime_ps": 3.3, "percent_of_heat": 6.3}, {"branch": 2, "at": "q = (1/5, 1/5, 0)", "equivalent_wavevectors": 12, "frequency_cm-1": 21, "speed_km_per_s": 1.9, "lifetime_ps": 3.9, "percent_of_heat": 4.1}, {"branch": 3, "at": "q = (1/5, 1/5, 1/5)", "equivalent_wavevectors": 8, "frequency_cm-1": 42, "speed_km_per_s": 2.2, "lifetime_ps": 3.7, "percent_of_heat": 3.3}, {"branch": 2, "at": "q = (2/5, 1/5, 1/5)", "equivalent_wavevectors": 24, "frequency_cm-1": 33, "speed_km_per_s": 1.4, "lifetime_ps": 2.8, "percent_of_heat": 2.4}], "heat_capacity_weighted_anharmonic_linewidth_percent_of_frequency": 5.6, "cubic_forces_at_classical_thermal_displacements_percent_of_harmonic": 25, "four_phonon_percent_of_heat_carrying_phonons_scattering": 17, "tunnelling_percent_of_conductivity": 40}, "ground_state": {"method": "r²SCAN+rVV10", "program": "dft", "energy_above_hull_meV_per_atom": 0, "magnetic_order": "none"}, "notes_on_the_results": {"notes": ["The conductivity would be 13% higher without four-phonon scattering, and unchanged in the relaxation-time approximation.", "Our own correction for the longest sound waves, which phono3py's mesh samples poorly, gives 13% of the conductivity.", "The grains' walls are taken to scatter every phonon. The conductivity in grains includes 0.18 W/(m K) of tunnelling, which was calculated again with the walls' scattering added to the modes' widths.", "Tunnelling isn't calculated again for the mean values without four-phonon scattering and with one isotope of each element, but is held at 0.18 W/(m K).", "By the fitted force constants, the lowest optical mode at Γ is 49 cm⁻¹, with 46% of its kinetic energy on As, 36% on S and 18% on K; and the lowest mode of the waves that double the cell, at X, is 33 cm⁻¹, moving the atoms mostly across the wavevector, with 35% of its kinetic energy on S, 34% on K (13% on K3 and 10% on K1) and 31% on As. Under 40 cm⁻¹ the fit can be off by tens of cm⁻¹, and can hide a weak instability. A mode can be low because its atoms are heavy, so these shares needn't show which atom is held most loosely.", "At 300 K its phonons are strongly damped. Heat then also shifts their frequencies, which is left out, and can change the value by a third or more.", "A separate calculation of its harmonic spectrum, by frozen waves, found no imaginary mode at its own wavevectors."]}, "run_times": {"this_property": ["Drawing of randomly displaced supercells: 2 s on 4 vCPUs (AMD EPYC).", "r²SCAN+rVV10 single point, 54 runs: from 12 s (84 atoms, 4 k-points) to 71 s (140 atoms, 2×2×2 k-mesh) on 16 vCPUs (AMD EPYC), summing to 25 min.", "r²SCAN DFPT permittivity and Born charges with their ground state (28 atoms, 3×3×3 k-mesh, further k-points of its own for the field's response): 25 s on 16 vCPUs (AMD EPYC).", "phono3py and FourPhonon, phonon Boltzmann transport with three-phonon scattering and randomly sampled four-phonon processes, after a fit of force constants to given forces (28 atoms, 125 three-phonon q-points): 1.9 min on 16 vCPUs (Intel Xeon).", "Together these used 7.2 vCPU-hours."]}}